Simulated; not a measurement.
{"formula": "CsHoIn2Br6", "space_group": "R3", "property": "band gap", "method": {"name": "HSE06, without phonons or spin–orbit coupling", "program": "our DFT code", "known_error": "In our tests on six semiconductors with 4f electrons in the core, HSE06's gap was narrower than the measured one, mostly an edge of absorption, by 0.35 eV on average and by up to 0.6."}, "notes": ["HSE06's band edges were sought on its k-mesh, at points where the ground state's bands lie at or near their edges, and where its own levels pointed to a narrower gap. So a place that symmetry doesn't fix is usually taken from those bands, and is only rough.", "Real 4f levels can lie within the gap, and absorb light below it.", "The gap with spin–orbit coupling isn't calculated, since our PAW files with 4f electrons in the core are only scalar-relativistic.", "Spin–orbit coupling, which is left out, may narrow this gap.", "Coordinates of k are in the reciprocal axes of the conventional cell.", "The remaining notes are on the crystal's structure and ground state.", "Ho is calculated as trivalent, with its 4f electrons held in the core, so their moment and levels are left out. Its PAW file is pslibrary's, regenerated with an added f projector that was set by agreement with VASP."], "caution": "The crystal's structure or ground state is in some doubt; see the notes after the results.", "values": {"band_gap_eV": 3.85, "gap_type": "indirect", "valence_top_at": "Γ", "conduction_bottom_at": "near k = (0.57, −0.37, 0.85)", "least_direct_gap_eV": 4.08, "least_direct_gap_at": "near k = (0.69, −0.51, 0.65)", "band_gap_with_spin_orbit_eV": null}, "structure": {"cell": {"a": 8.325, "c": 18.851}, "sites": [["Cs", "3a", 0, 0, 0], ["Ho", "3a", 0, 0, 0.4623], ["In", "3a", 0, 0, 0.2435], ["In", "3a", 0, 0, 0.7706], ["Br", "9b", 0.0469, 0.3023, 0.5393], ["Br", "9b", 0.0407, 0.7655, 0.3654]], "relaxed_in": "r²SCAN+rVV10", "starting_structure": "a calculated one from the Alexandria database"}, "ground_state": {"method": "r²SCAN+rVV10", "program": "our DFT code", "energy_above_hull_meV_per_atom": 71, "band_gap_eV": 3.37, "magnetic_order_without_4f_moments": "none"}, "notes_on_the_results": {"notes": ["The remaining notes are on the crystal's structure and ground state.", "The crystal's relaxation moved far from the starting structure."]}, "run_times": {"this_property": ["Our DFT code, HSE06 single point with band energies (10 atoms, 16 k-points, bands at 4 k-points): 45 s on 16 vCPUs (AMD EPYC)."]}}